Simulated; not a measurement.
{"formula": "LuNiSi3", "space_group": "Cmmm", "property": "relaxed structure and ground state", "method": {"name": "r²SCAN", "program": "dft", "in_general": "The crystal is relaxed with density functional theory in a plane-wave PAW code, using r²SCAN, a meta-GGA functional, with spin. DFT starts from a learned potential's guess (PET-MAD or PET-OMat) where that lies near the starting structure, and from the starting structure too where the guess goes far. A few collinear magnetic orders are tried wherever a moment survives, and the relaxation keeps the starting symmetry unless such an order lowers it. All this is at 0 K, for perfectly ordered crystals, without zero-point energy, spin–orbit coupling, a Hubbard U or long-range dispersion forces."}, "values": {"volume_Å3_per_atom": 15.62, "density_g_per_cm3": 6.76, "formation_energy_eV_per_atom": -0.672, "cohesive_energy_eV_per_atom": 5.27, "band_gap_eV": 0.0, "magnetic_order": "none"}, "structure": {"cell": {"a": 3.878, "b": 20.747, "c": 3.883}, "sites": [["Lu", "4i", 0, 0.1692, 0], ["Ni", "4j", 0, 0.3888, 0.5], ["Si", "4i", 0, 0.4434, 0], ["Si", "4j", 0, 0.0567, 0.5], ["Si", "4j", 0, 0.2821, 0.5]], "relaxed_in": "r²SCAN", "starting_structure": "a calculated one, made by putting other elements into a structure from the Materials Project or the Crystallography Open Database and relaxing it with the learned potential PET-OMat", "before_relaxation": {"space_group": "Cmmm", "cell": {"a": 3.9, "b": 20.85, "c": 3.896}, "sites": [["Lu", "4i", 0, 0.1686, 0], ["Ni", "4j", 0, 0.3879, 0.5], ["Si", "4i", 0, 0.4437, 0], ["Si", "4j", 0, 0.0565, 0.5], ["Si", "4j", 0, 0.2814, 0.5]]}}, "notes_on_the_results": {"notes": ["Relaxed LuNiSi₃: space group Cmmm, 10 atoms in the primitive cell, 15.62 Å³ per atom, 6.76 g/cm³", "Neighbours: Lu has 10 Si (4 at 2.92, 4 at 3.03 and 2 at 3.04 Å) and 4 Ni at 3.00 Å. Ni has 5 Si (1 at 2.21, 2 at 2.24 and 2 at 2.25 Å) and 4 Lu at 3.00 Å. Si1 has 2 Ni at 2.25 Å, 1 Si at 2.35 Å and 2 Lu at 3.03 Å [4 more Si at 2.74 Å]. Si2 has 2 Ni at 2.24 Å, 1 Si at 2.35 Å and 2 Lu at 3.03 Å [4 more Si at 2.74 Å]. Si3 has 1 Ni at 2.21 Å, 2 Si at 2.35 Å and 6 Lu (4 at 2.92 and 2 at 3.04 Å). The shortest Lu–Lu distance is 3.87 Å and Ni–Ni 3.88 Å.", "Formation energy: −0.672 eV per atom, from hcp Lu (space group P6_3/mmc, ferromagnetic in r²SCAN, unlike the real metal; the moments lower it by about 25 meV per atom), ferromagnetic fcc Ni (space group Fm-3m) and Si (space group Fd-3m).", "Magnetism: no moments. No lower state came from starting with parallel spins.", "Band gap (r²SCAN): none, so it is a metal. The density of states at the Fermi level, averaged over about 0.1 eV, is 0.23 per eV per atom."]}, "run_times": {"this_calculation": ["The learned potential PET-OMat, first guess at the structure, which DFT may not use (10 atoms): 8 s on 4 vCPUs (AMD EPYC).", "r²SCAN single point, 5 runs (10 atoms): from 16 s (60 k-points, spin-polarised) to 39 s (640 k-points) on 4 vCPUs (Intel Xeon), summing to 2.1 min.", "r²SCAN relaxation, 2 runs (10 atoms): 10 s (640 k-points, 4 steps) and 11 s (240 k-points, 5 steps) on 16 vCPUs.", "r²SCAN single point with band energies (10 atoms, 280 k-points, bands at 270 k-points): 9 s on 16 vCPUs (AMD EPYC).", "Together these used 17 vCPU-minutes."]}}